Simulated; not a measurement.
{"material": "amorphous Fe₄₃Co₃₂B₂₅", "nominal_atomic_percent": {"B": 25.0, "Co": 32.0, "Fe": 43.0}, "how_its_cells_were_made": "The learned potential PET-OMat-S 1.0 cooled 4 melts of about 100 atoms (starting temperature 2600 to 2700 K) at 73 to 74 K/ps, with its pressure corrected to DFT's, to 45% of their starting temperature, and then to 300 K in a few ps. VASP, in r²SCAN at one k-point, with collinear spin from a ferromagnetic start, then relaxed each glass's atoms and volume at 0 K. So fast a quench leaves more disorder than a real glass has, and the composition may really crystallise or unmix.", "cell": "Number 3 of 4. One cell's values scatter about the glass's.", "atoms_in_the_cell": {"B": 25, "Co": 31, "Fe": 42}, "structure": {"method": "A learned potential's quench, relaxed in r²SCAN by VASP.", "cubic_cell_side_angstrom": 9.891, "positions_angstrom": {"B": [[4.6, 9.29, 4.63], [0.3, 2.6, 4.61], [4.1, 2.17, 2.35], [1.17, 3.24, 1.39], [9.12, 6.87, 5.77], [6.17, 3.99, 7.27], [7.97, 1.69, 7.61], [6.07, 6.74, 6.16], [8.92, 9.7, 2.84], [1.4, 1.33, 7.29], [7.79, 3.47, 1.61], [9.18, 0.52, 9.73], [4.52, 5.51, 2.64], [6.2, 1.98, 4.44], [3.05, 4.0, 5.22], [0.68, 8.93, 3.52], [5.93, 8.46, 1.56], [4.49, 4.74, 0.34], [2.15, 8.09, 6.1], [9.81, 6.34, 0.54], [7.54, 6.92, 5.03], [6.12, 0.98, 0.19], [8.91, 3.78, 5.04], [0.24, 4.1, 8.31], [2.79, 9.5, 0.77]], "Co": [[4.69, 3.61, 3.93], [9.49, 0.26, 7.77], [2.62, 9.19, 4.5], [5.81, 4.19, 1.91], [4.23, 8.15, 0.35], [7.15, 2.76, 6.0], [3.17, 1.95, 8.16], [2.67, 0.48, 2.63], [8.3, 1.63, 4.1], [7.72, 2.12, 9.85], [2.53, 1.74, 0.76], [0.62, 0.99, 3.59], [3.34, 3.98, 1.85], [6.37, 1.93, 2.22], [8.15, 3.71, 8.02], [1.67, 7.7, 0.21], [3.31, 0.09, 6.65], [5.71, 6.4, 1.23], [7.98, 0.32, 6.01], [8.12, 5.57, 1.69], [5.31, 8.16, 7.63], [3.14, 5.66, 3.97], [4.34, 1.25, 4.16], [9.55, 3.62, 2.91], [1.11, 4.44, 4.79], [3.22, 6.19, 1.24], [8.9, 5.78, 4.01], [4.43, 4.07, 8.26], [2.12, 1.99, 5.5], [6.25, 5.93, 8.03], [7.14, 9.88, 8.5]], "Fe": [[2.47, 5.92, 6.5], [1.63, 9.88, 8.9], [4.5, 2.65, 6.19], [7.32, 7.57, 2.83], [1.1, 5.42, 2.2], [0.57, 2.19, 9.2], [5.95, 5.92, 4.07], [7.53, 5.15, 6.07], [3.97, 6.24, 8.85], [2.12, 2.82, 3.3], [9.47, 4.16, 0.38], [4.74, 2.59, 0.3], [9.19, 1.73, 1.65], [0.7, 9.75, 1.34], [9.24, 8.26, 9.46], [9.68, 2.52, 6.6], [1.98, 3.71, 7.19], [9.84, 5.21, 6.61], [4.66, 7.8, 3.06], [0.7, 9.74, 5.78], [6.59, 9.87, 3.47], [5.67, 0.45, 6.31], [0.48, 7.73, 7.25], [2.27, 7.93, 2.49], [5.99, 2.15, 8.19], [7.81, 7.95, 7.11], [4.49, 0.17, 8.91], [4.09, 7.49, 5.59], [6.28, 8.4, 5.14], [7.24, 3.81, 3.72], [8.62, 5.98, 8.7], [2.88, 8.06, 7.99], [4.76, 0.28, 1.56], [2.34, 4.0, 9.61], [9.66, 7.6, 2.17], [4.74, 5.1, 6.06], [7.67, 9.67, 1.13], [1.24, 5.92, 8.77], [6.78, 7.77, 9.59], [8.81, 8.53, 4.57], [1.05, 7.07, 4.6], [6.7, 4.37, 9.71]]}}, "density": {"method": "The volume that VASP's r²SCAN gave after the learned potential's quench.", "known_error": "Against 31 measured amorphous metals it was 3% high on average, and its root-mean-square error in a change was 9%.", "g_per_cm3": 7.62}}